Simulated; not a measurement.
{"formula": "Ir3Te4Se2", "space_group": "C2/m", "property": "plasma frequency and Fermi velocity", "method": {"name": "r²SCAN", "program": "The DFT code and BoltzTraP2 26.3.1", "known_error": "In our tests on 28 metals, its plasma frequencies missed the measured ones by 13% in the median and were mostly too high, most of all in the magnets Fe and FeSn, at 1.7 and 2.6 times the measured."}, "notes": ["BoltzTraP2 interpolated the bands from 264 irreducible k-points. The sums over the Fermi surface are at 300 K, without spin–orbit coupling. The plasma frequency is Drude's, unscreened. All electrons are taken to have one mean free path λ, which isn't calculated. Correlations that make electrons heavier are left out."], "caution": "The crystal's structure or ground state is in some doubt; see the notes after the results.", "values": {"plasma_frequency_eV": 2.01, "rms_fermi_velocity_1e5_m_per_s": 4.22, "resistivity_times_mean_free_path_1e-16_ohm_m2": 54.8, "lowest_plasma_frequency_eV": 1.45, "highest_plasma_frequency_eV": 2.3, "resistivity_times_mean_free_path_along_best_axis_1e-16_ohm_m2": 43.8, "resistivity_times_mean_free_path_along_worst_axis_1e-16_ohm_m2": 94.0}, "structure": {"cell": {"a": 19.446, "b": 3.95, "c": 5.412, "beta": 90.26}, "sites": [["Ir", "2a", 0, 0, 0], ["Ir", "4i", 0.3365, 0, 0.4919], ["Te", "4i", 0.1263, 0, 0.7971], ["Te", "4i", 0.4547, 0, 0.7166], ["Se", "4i", 0.2183, 0, 0.2827]], "relaxed_in": "r²SCAN", "starting_structure": "a calculated one from the Open Quantum Materials Database"}, "ground_state": {"method": "r²SCAN", "program": "dft", "energy_above_hull_meV_per_atom": 40, "magnetic_order": "none"}, "notes_on_the_results": {"notes": ["The plasma frequency is 2.30 eV at 28° from the normal to the ab plane, 2.19 along b and 1.45 at 13° from [10−1], with a root mean square of 2.01. On their own k-mesh, these sums have 0.20 states per eV and atom at the Fermi level.", "The resistivity times λ is 43.8 × 10⁻¹⁶ Ω m² at 24° from the normal to the ab plane, 46.9 along b and 94.0 at 8° from [10−1], with a harmonic mean of 54.8.", "The remaining notes are on the crystal's structure and ground state.", "The crystal lies 40 meV per atom above another structure of this formula, one from OQMD in space group C2/m too but with its atoms arranged differently."]}, "run_times": {"this_property": ["r²SCAN single point with band energies, 3 runs (9 atoms, 200 k-points): from 10 s (bands at 111 k-points) to 24 s (bands at 320 k-points) on 16 vCPUs (AMD EPYC), summing to 51 s.", "BoltzTraP2, band interpolation and Boltzmann transport, 2 runs (9 atoms, 3 bands): 2 s (111 irreducible k-points) and 3 s (264 irreducible k-points) on 4 vCPUs (Intel Xeon).", "Together these used 14 vCPU-minutes."]}}